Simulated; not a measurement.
{"formula": "Tl5GaCl8", "space_group": "F-43m", "property": "relaxed structure and formation energy", "method": {"name": "r²SCAN+rVV10", "program": "our DFT code"}, "notes": ["A learned potential took the relaxation's first steps, and DFT finished it. No distortion of lower symmetry was looked for, except any that an order of spins or orbitals brings, so the crystal may be unstable against one.", "The values with spin–orbit coupling rest on a further run, with no atom moved. All the others leave it out. In our tests on six compounds, our DFT code and VASP differed by 0.01 eV per atom on average in the coupling's effect on the formation energy.", "The hull is built from a list of measured and predicted phases of these elements, in the same method. Most of those were relaxed by a learned potential and then loosely by DFT, which in a few left the potential's cell as it was.", "Without spin–orbit coupling, which lowers free atoms of Tl, Pb, Bi and Po, the cohesive energy is too high.", "A label such as Tl1 counts that element's sites, in the structure's order.", "The formation energy is relative to hcp Tl, α-Ga and Cl₂ molecules.", "Our list of phases has no other structure of this formula, so none was compared.", "Without spin–orbit coupling, the gap in r²SCAN+rVV10 of a halide of Tl or Pb is typically about 10% too narrow.", "With spin–orbit coupling a gap in r²SCAN+rVV10 is usually too narrow, so it needn't be nearer the real one than the gap without."], "structure": {"cell": {"a": 12.463}, "sites": [["Tl", "4a", 0, 0, 0], ["Tl", "16e", 0.6226, 0.6226, 0.6226], ["Ga", "4c", 0.25, 0.25, 0.25], ["Cl", "16e", 0.3511, 0.3511, 0.3511], ["Cl", "16e", 0.8593, 0.8593, 0.8593]], "relaxed_in": "r²SCAN+rVV10", "before_relaxation": {"source": "a calculated one from the Alexandria database", "space_group": "F-43m", "cell": {"a": 12.856}, "sites": [["Tl", "4a", 0, 0, 0], ["Tl", "16e", 0.627, 0.627, 0.627], ["Ga", "4c", 0.25, 0.25, 0.25], ["Cl", "16e", 0.3492, 0.3492, 0.3492], ["Cl", "16e", 0.8614, 0.8614, 0.8614]]}}, "values": {"formation_energy_eV_per_atom": -1.227, "energy_above_hull_meV_per_atom": 70, "cohesive_energy_eV_per_atom": 3.03, "band_gap_eV": 3.68, "gap_is_direct": false, "least_direct_gap_eV": 3.77, "density_g_per_cm3": 4.72, "volume_Å3_per_atom": 34.57, "magnetic_order": "none", "formation_energy_with_spin_orbit_eV_per_atom": -1.166, "band_gap_with_spin_orbit_eV": 3.52, "least_direct_gap_with_spin_orbit_eV": 3.63, "dimensions_of_bonding": 3, "is_polar": false, "nearest_neighbours_Å": {"Ga–Cl": 2.18, "Tl–Cl": 2.97}, "neighbours": {"Tl1": "4 Cl at 3.04 Å [TlCl₄ tetrahedron]", "Tl2": "6 Cl (3 at 2.97 and 3 at 3.42 Å)", "Ga": "4 Cl at 2.18 Å [GaCl₄ tetrahedron]", "Cl1": "1 Ga at 2.18 Å and 3 Tl at 3.42 Å", "Cl2": "4 Tl (3 at 2.97 and 1 at 3.04 Å)"}, "lowest_mixture_of_other_formulas": [{"formula": "TlCl", "space_group": "Pm-3m", "share_of_atoms": 0.571, "formation_energy_eV_per_atom": -1.214, "structure_is_from": "the Materials Project"}, {"formula": "TlGaCl4", "space_group": "Pnma", "share_of_atoms": 0.429, "formation_energy_eV_per_atom": -1.405, "structure_is_from": "the Materials Project"}], "energy_above_that_mixture_meV_per_atom": 70}, "notes_on_the_results": {"notes": ["Through its 4 Cl, Tl1 shares corners with 12 Tl (Tl–Cl–Tl 119°). Through its 6 Cl, Tl2 shares edges with 6 Tl, and corners with 3 Tl (Tl–Cl–Tl 119°) and 3 Ga. Through its 4 Cl, Ga shares corners with 12 Tl.", "No moments survive from a start with parallel spins.", "The band gap is indirect, from W to L. The least direct gap lies at L."], "on_the_method": {"known_error": "On compounds with a large volume per atom in our tests, it missed measured formation enthalpies by 0.06 eV per atom and volumes by 1.7% on average. Its competing phases and elements may have used any of our builds. Put on one zero, their energies agreed within 0.13 meV per atom in nine of ten, but about one magnetic run in fifty ended in another state."}}, "run_times": {"relaxation_and_ground_state": ["The learned potential PET-MAD, first guess at the structure, which DFT may not use (14 atoms): 11 s on 4 vCPUs (Intel Xeon).", "Our DFT code, r²SCAN+rVV10 single point, 2 runs (14 atoms, 16 k-points): 16 s and 32 s (spin-polarised) on 4 vCPUs (Intel Xeon).", "Our DFT code, r²SCAN+rVV10 relaxation (14 atoms, 16 k-points, 7 steps): 42 s on 4 vCPUs (Intel Xeon).", "Our DFT code, r²SCAN+rVV10 relaxation (14 atoms, 5×5×5 k-mesh, 2 steps): 8 s on 16 vCPUs (Intel Xeon).", "Our DFT code, r²SCAN+rVV10 single point with band energies, 2 runs (14 atoms, 3×3×3 k-mesh): 10 s (bands at 21 k-points) and 17 s (bands at 22 k-points) on 16 vCPUs (Intel Xeon).", "Our DFT code, r²SCAN+rVV10+SOC single point with band energies, 2 runs (14 atoms, 16 k-points): 16 s (with a search for the band edges over many further k-points) and 22 s (bands at 9 k-points) on 16 vCPUs (Intel Xeon).", "Together these used 26 vCPU-minutes."]}}